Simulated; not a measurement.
{"property": "XPS core-level shifts at a defect", "host": "β-Si₃N₄", "formula": "Si3N4", "space_group": "P6_3/m", "defect": "Ge on a site of Si next to O on a site of N", "symbol": "Ge_Si–O_N(-1)", "charge": -1, "series": ["Core-level shifts of O in β-Si₃N₄", "Core-level shifts of Ge in β-Si₃N₄", "Core-level shifts of the host's atoms around a guest on a site of Si next to O on a site of N in β-Si₃N₄"], "method": "Every value is calculated by DFT, and not measured, in the plane-wave PAW program VASP 6.6.1. The cell has 168 sites, on a lattice from r²SCAN in our DFT code, with one mean-value k-point, a cutoff of 410 eV, a finer grid for the density than usual and the PAW files Ge_d_GW, N, O and Si_GW. The start is the lowest state of this charge in an earlier search of many sites, shapes and spins, in r²SCAN and HSE06. Its relaxation is in the meta-GGA r²SCAN, as a closed shell. That state's bonds, charges and core levels are used to choose at most three atoms, within 5.5 Å of the defect. On that structure, r²SCAN, the screened hybrid HSE06 and the GGA PBEsol give each one's binding energy as the difference of two total energies (ΔSCF), without and with a whole core hole. Its electron leaves the cell, the valence electrons relax, and the atoms and the other core electrons are held. The hole has no spin, and there is no spin–orbit coupling. Such an energy holds a constant of the PAW file, so only its shift is given, from a reference in the same supercell. Our own code aligns each cell with the perfect one by its far atoms' core levels, and takes out the potential of a charged defect's images, as Kumagai and Oba's point charges (Phys. Rev. B 89, 195205) in the crystal's calculated static permittivity. Bader charges are from critic2, with the smooth valence density summed in the whole density's basins, so they can differ from all-electron ones. The warm-ups start from neutral atoms' density, which in a charged cell draws a harmless warning from VASP's mixer (BRMIX).", "definitions": "A positive shift is to a higher binding energy. It's that between two peaks of one sample, with one Fermi level, in the limit of few defects. A defect that moves the Fermi level also moves all the peaks together, which isn't counted. A charged defect's own potential is counted, with no screening by free carriers or by a nearby defect of the other sign. The initial-state part is from the Kohn–Sham core level in the ground state, and the screening part is the rest, which is negative where the electrons screen the hole better than at the reference. The final state is the one that an SCF with a closed shell reached, and there are no satellites, widths or intensities. Few atoms lie beside a dilute defect, so a shift doesn't show that its peak could be seen. A small v is a vacancy.", "lab_check": "This method missed its lab check, whose mark was a mean miss of 25%. On 36 shifts of a host's atom with one or two known bonds changed, r²SCAN's mean miss was 0.63 eV, or 56% of the measured shifts' mean size (59% in HSE06 and 52% in PBEsol). Of the 34 that were measured at 0.3 eV or more, it gave 33 the right sign and 1 almost no shift, but it gave the smaller shift of Si–H in silicon the wrong sign. All are lines of O, C, Si, Ge or As, so no metal's line was checked, and none was measured at a lone defect in a bulk crystal. They are of the same bond at a surface, at an interface or in a film, where its strain, screening and charge differ. Our shift was too large in 13 of the 14 where our defect was charged (mostly O–H), and too small in 15 of the 22 where it was neutral. On 6 shifts between two forms of a guest, mostly in heavily doped or implanted samples, r²SCAN's mean miss was 2.55 eV (89%), with every sign right. Most of that miss is from two shifts in SiO₂ between forms of opposite charge, which it made about 2.5 times too large.", "known_error": "In our tests in r²SCAN, a cell about twice as large moved 35 shifts at 16 charged defects by a mean 0.02 eV (1.5% of their mean size) and at most 0.08, and 12 shifts at 6 neutral ones by a mean 0.04 eV (6%) and at most 0.15, at a deep defect in silicon. A cutoff of 600 eV with harder PAW files for the light elements moved 20 shifts by a mean 0.01 eV (0.7%). Like atoms' core levels in the perfect cells differ by up to 0.04 eV, and mostly by under 0.01, so a shift of under 0.1 eV means little. Searching 61 defects again, with three times the random moves, found a lower state at 7 of their 183 stable charges (4%).", "notes": ["In our tests on a few gas molecules, the frozen core of this PAW file for Si made Si 2p shifts about 10% larger than all-electron ΔSCF's in PySCF with bonds to F or Cl, and about 20% with bonds to O."], "lines": [{"line": "O 1s", "atom": "O1", "which": "the defect's own O", "neighbours_in_r²SCAN": "2 Si at 1.63 to 1.64 Å", "Bader_charge_in_r²SCAN_e": -1.64, "against": "the line of O_N(+1) in the same crystal", "shift_eV": {"r²SCAN": -2.94, "HSE06": -2.97, "PBEsol": -2.83}, "agreement_between_methods": "The three methods agree on the sign. They span 0.14 eV, or 5% of their mean size.", "parts_in_r²SCAN_eV": {"initial_state": -3.3, "screening": 0.36}, "alignment_and_images_included_in_r²SCAN_eV": -0.88, "reference_sites_in_r²SCAN": [{"neighbours": "3 Si at 1.80 Å", "Bader_charge_e": -1.7}]}, {"line": "Ge 2p", "atom": "Ge2", "which": "the defect's own Ge", "neighbours_in_r²SCAN": "3 N at 1.95 to 2.01 Å", "Bader_charge_in_r²SCAN_e": 1.11, "against": "the line of Ge_Si(0) in the same crystal", "shift_eV": {"r²SCAN": -2.29, "HSE06": -2.3, "PBEsol": -2.2}, "agreement_between_methods": "The three methods agree on the sign. They span 0.10 eV, or 4% of their mean size.", "parts_in_r²SCAN_eV": {"initial_state": -2.2, "screening": -0.09}, "alignment_and_images_included_in_r²SCAN_eV": -0.44, "reference_sites_in_r²SCAN": [{"neighbours": "4 N at 1.82 Å", "Bader_charge_e": 2.19}]}, {"line": "Si 2p", "atom": "Si3", "which": "the Si whose bonds the defect changes most, or one of several such, which is on or near a site of its own, 1.6 Å from the nearest part of the defect", "neighbours_in_r²SCAN": "1 O at 1.63 Å and 3 N at 1.73 to 1.74 Å", "Bader_charge_in_r²SCAN_e": 3.15, "against": "the line of Si in the perfect crystal", "shift_eV": {"r²SCAN": -0.1, "HSE06": -0.11, "PBEsol": -0.12}, "agreement_between_methods": "The three methods don't settle the sign, as at least one is within 0.1 eV of zero. They span 0.02 eV, or 18% of their mean size.", "parts_in_r²SCAN_eV": {"initial_state": -0.22, "screening": 0.12}, "alignment_and_images_included_in_r²SCAN_eV": -0.43, "reference_sites_in_r²SCAN": [{"neighbours": "4 N at 1.73 to 1.74 Å", "Bader_charge_e": 3.11}]}], "structure_in_r²SCAN": {"shape": "One O lies on a 3-fold site of N, with 2 Si at 1.63 to 1.64 Å. One Ge lies between the sites, with 3 N at 1.95 to 2.01 Å. A 4-fold site of Si is empty, 1.94 Å from the O and 1.65 Å from the Ge. Those two atoms are 3.58 Å apart. The site of N that holds O is of kind 2 of 2, which has 3 Si at 1.73 Å in the perfect crystal.", "largest_force_eV_per_Å": 0.02, "triplet_above_the_closed_shell_at_this_structure_and_k_point_eV": 3.45, "nearest_and_most_shifted_atoms": {"columns": "atom, x, y and z (Å from the defect's middle), Bader charge (e), and initial-state shift (eV; Ge 2p, N 1s, O 1s and Si 2p) from its own site in the perfect crystal, or for one of the defect's own atoms from its reference", "rows": ["O1 -1.522 1.032 0.000 -1.64 -3.30", "Ge2 1.497 -0.888 0.001 +1.11 -2.20", "Si3 -1.158 2.625 0.000 +3.15 -0.22", "Si4 -2.951 0.236 -0.002 +3.14 -0.22", "N5 0.176 -1.195 -1.486 -2.15 -1.31", "N6 0.176 -1.195 1.488 -2.15 -1.31", "N7 1.446 1.060 0.001 -2.15 -1.24", "N8 0.984 -3.425 0.000 -2.33 -0.48", "N9 -2.731 3.380 0.000 -2.34 -0.48", "N10 -3.792 0.664 1.456 -2.34 -0.37", "N11 -3.792 0.664 -1.459 -2.34 -0.37", "N12 -0.346 3.117 -1.448 -2.33 -0.38", "N13 -0.346 3.117 1.449 -2.33 -0.38", "N14 -2.759 -1.483 -0.001 -2.33 -0.36", "Si15 0.201 -2.887 1.484 +3.11 -0.79", "Si16 0.201 -2.887 -1.484 +3.11 -0.79", "Si17 0.065 -0.174 -2.827 +3.11 -0.73", "Si18 2.244 1.459 -1.442 +3.11 -0.79", "Si19 2.244 1.460 1.444 +3.11 -0.79"]}, "references": {"Ge_Si(0)": "One Ge lies on a 4-fold site of Si, with 4 N at 1.82 Å.", "O_N(+1)": "One O lies on a 3-fold site of N, with 3 Si at 1.80 Å. The site of N that holds O is of kind 2 of 2, which has 3 Si at 1.73 Å in the perfect crystal."}, "primitive_cell_Å": ["0.0000 0.0000 -2.9061", "3.8027 -6.5865 0.0000", "-7.6055 0.0000 0.0000"], "supercell_matrix": [[0, 2, 1], [0, 1, -1], [-4, -1, 0]], "nearest_image_Å": 13.2}, "run_times": ["r²SCAN relaxation in VASP, with core levels and a triplet's single point, 3 runs (168 atoms): 373 to 635 s each on 16 vCPUs (AMD EPYC).", "r²SCAN relaxation of the perfect cell in VASP, with core levels (168 atoms): 312 s on 16 vCPUs (AMD EPYC).", "r²SCAN single point in VASP, and its Bader charges in critic2, 4 runs (168 atoms): 423 to 553 s each on 16 vCPUs (AMD EPYC, Intel Xeon).", "r²SCAN single points without a core hole and with each, in VASP, from a semilocal warm-up, 5 runs (168 atoms): 261 to 634 s each on 16 vCPUs (AMD EPYC, Intel Xeon).", "HSE06 single point without a core hole, in VASP, from a semilocal warm-up, 4 runs (168 atoms): 606 to 884 s each on 16 vCPUs (AMD EPYC, Intel Xeon).", "HSE06 single point with a core hole, in VASP, from a semilocal warm-up, 8 runs (168 atoms): 630 to 1,192 s each on 16 vCPUs (AMD EPYC, Intel Xeon).", "PBEsol single points without a core hole and with each, in VASP, from a semilocal warm-up, 5 runs (168 atoms): 220 to 565 s each on 16 vCPUs (AMD EPYC, Intel Xeon).", "PBEsol single point without a core hole, in VASP, from a semilocal warm-up (168 atoms): 283 s on 16 vCPUs (AMD EPYC)."]}